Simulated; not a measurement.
{"formula": "Ba2PdUS5", "space_group": "Cmc2_1", "property": "electric field gradients and quadrupole couplings", "method": {"name": "r²SCAN+rVV10", "program": "dft", "known_error": "In our tests on 74 crystals, none a known magnet or with a U, 83 quadrupole couplings lay typically 10% from the measured ones, but small ones can be far off, and in four salts with nearly degenerate d orbitals Fe's Mössbauer splittings were mostly 1.6 to 3 times too large."}, "notes": ["The gradients are for atoms at rest. Vzz is the tensor's principal value of largest size. A coupling is the size of eQVzz/h, for the isotope's tabulated quadrupole moment Q (Stone, IAEA, INDC(NDS)-0833, 2021). A site's number counts its element's sites in the structure's order.", "Spin–orbit coupling is left out, which can move the gradients at and beside U. In our tests it moved some heavy elements' by next to nothing, and Bi's in Bi₂Se₃ by over half.", "The gradients are those of the magnetic state, whose order, uneven filling of the orbitals or slight distortion can give a site a gradient or an asymmetry that the structure's symmetry forbids. Where it makes a site's atoms differ, the largest is given. An NQR line leaves out the hyperfine field of that order, which would split it.", "The remaining notes are on the crystal's structure and ground state.", "A partly filled 5f shell has several states in r²SCAN, and a calculation can end in one that is up to 0.1 eV per atom above the lowest, with another gap and another ranking of the magnetic orders.", "The ground state's moments on uranium are the spins alone, without the orbital moments that spin–orbit coupling brings. The real moments on uranium, and their order, may be quite different, or they may vanish.", "r²SCAN puts the filled 5f levels of uranium too high and the empty ones too low, which can close a gap, and then makes its magnetic order unreliable.", "r²SCAN+rVV10 can give a metal moments that are too large, or that the real one lacks, and can choose the wrong order."], "caution": "Some of these results are doubtful; see the notes after them.", "structure": {"cell": {"a": 4.078, "b": 17.655, "c": 12.731}, "sites": [["Ba", "4a", 0, 0.1195, 0], ["Ba", "4a", 0, 0.1194, 0.3581], ["Pd", "4a", 0, 0.4473, 0.2598], ["U", "4a", 0, 0.1906, 0.6768], ["S", "4a", 0, 0.0385, 0.674], ["S", "4a", 0, 0.3035, 0.0366], ["S", "4a", 0, 0.3037, 0.3166], ["S", "4a", 0, 0.3378, 0.6783], ["S", "4a", 0, 0.501, 0.4301]], "relaxed_in": "r²SCAN+rVV10", "starting_structure": "a calculated one from the Alexandria database"}, "values": {"sites": {"Ba1": {"Vzz_1e21_V_per_m2": -7.35, "asymmetry": 0.88, "isotope": "137Ba", "quadrupole_coupling_size_MHz": 42.0, "highest_NQR_line_MHz": 23.5}, "Ba2": {"Vzz_1e21_V_per_m2": 6.69, "asymmetry": 0.78, "isotope": "137Ba", "quadrupole_coupling_size_MHz": 38.2, "highest_NQR_line_MHz": 21.0}, "Pd": {"Vzz_1e21_V_per_m2": null}, "U": {"Vzz_1e21_V_per_m2": null}, "S1": {"Vzz_1e21_V_per_m2": -8.67, "asymmetry": 0.31, "Vzz_axis": "along b", "isotope": "33S", "quadrupole_coupling_size_MHz": 14.6, "highest_NQR_line_MHz": 7.39}, "S2": {"Vzz_1e21_V_per_m2": -1.72, "asymmetry": 0.59, "Vzz_axis": "along b", "isotope": "33S", "quadrupole_coupling_size_MHz": 2.89, "highest_NQR_line_MHz": 1.53}, "S3": {"Vzz_1e21_V_per_m2": 2.64, "asymmetry": 0.55, "Vzz_axis": "towards a neighbouring Pd", "isotope": "33S", "quadrupole_coupling_size_MHz": 4.43, "highest_NQR_line_MHz": 2.32}, "S4": {"Vzz_1e21_V_per_m2": -0.86, "asymmetry": 0.93, "Vzz_axis": "along a", "isotope": "33S", "quadrupole_coupling_size_MHz": 1.45, "highest_NQR_line_MHz": 0.822}, "S5": {"Vzz_1e21_V_per_m2": 9.44, "asymmetry": 0.34, "Vzz_axis": "towards a neighbouring Pd", "isotope": "33S", "quadrupole_coupling_size_MHz": 15.8, "highest_NQR_line_MHz": 8.08}}}, "ground_state": {"method": "r²SCAN+rVV10", "program": "dft", "energy_above_hull_meV_per_atom": 72, "magnetic_order": "ferromagnetic", "kind_of_order_is_decided_in_this_method": false}, "notes_on_the_results": {"notes": ["In 10²¹ V/m², Vzz comes out as −9.62 (asymmetry 0.50) at Pd. That isn't given as a value, since it's what is left of large parts that cancel, on which our codes have disagreed.", "In 10²¹ V/m², Vzz comes out as +16.2 (asymmetry 0.01) at U. That isn't given as a value, since the f shell may be partly filled, and this calculation can't be relied on for which of its orbitals are filled.", "By Löwdin's projections, S1's p orbital along the axis of Vzz holds 1.56 electrons, and the two across it 1.44 each on average; S3's p orbital along the axis of Vzz holds 1.52 electrons, and the two across it 1.52 each on average; S5's p orbital along the axis of Vzz holds 1.46 electrons, and the two across it 1.61 each on average. These counts move charge from anions to cations, so they compare only between sites with like neighbours, and to about 0.03 electron. In our tests an imbalance of under 0.2 electron followed the gradient poorly.", "At Ba1 and Ba2, a coarser mesh of k-points may change the gradient by up to a quarter, or by 0.04 × 10²¹ V/m² where it is small.", "Where the asymmetry is near 1, Vzz's sign and axis say little.", "The remaining notes are on the crystal's structure and ground state.", "The magnetic order is undecided, since the lowest states are too close to rank with confidence."]}, "run_times": {"this_property": ["r²SCAN+rVV10 single point with electric field gradients, 2 runs (18 atoms, spin-polarised): 3.3 min (192 k-points) and 5.8 min (432 k-points) on 16 vCPUs (Intel Xeon).", "r²SCAN+rVV10 single point (18 atoms, 320 k-points, spin-polarised): 7.0 min on 16 vCPUs (Intel Xeon).", "Together these used 4.3 vCPU-hours."]}}